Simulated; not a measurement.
{"formula": "Cu7Zn3", "space_group": "C2/m", "property": "plasma frequency and Fermi velocity", "method": {"name": "r²SCAN", "program": "The DFT code and BoltzTraP2 26.3.1", "known_error": "In our tests on 28 metals, its plasma frequencies missed the measured ones by 13% in the median and were mostly too high, most of all in the magnets Fe and FeSn, at 1.7 and 2.6 times the measured."}, "notes": ["BoltzTraP2 interpolated the bands from 10352 irreducible k-points. The sums over the Fermi surface are at 300 K, without spin–orbit coupling. The plasma frequency is Drude's, unscreened. All electrons are taken to have one mean free path λ, which isn't calculated. Correlations that make electrons heavier are left out."], "structure": {"cell": {"a": 13.103, "b": 3.659, "c": 5.126, "beta": 101.98}, "sites": [["Cu", "2a", 0, 0, 0], ["Cu", "4i", 0.2, 0, 0.6013], ["Cu", "4i", 0.4001, 0, 0.1964], ["Cu", "4i", 0.4012, 0, 0.6976], ["Zn", "2c", 0, 0, 0.5], ["Zn", "4i", 0.1985, 0, 0.1079]], "relaxed_in": "r²SCAN", "starting_structure": "a calculated one from the Alexandria database"}, "values": {"plasma_frequency_eV": 8.79, "rms_fermi_velocity_1e5_m_per_s": 11.4, "resistivity_times_mean_free_path_1e-16_ohm_m2": 7.4, "lowest_plasma_frequency_eV": 8.61, "highest_plasma_frequency_eV": 8.97, "resistivity_times_mean_free_path_along_best_axis_1e-16_ohm_m2": 7.2, "resistivity_times_mean_free_path_along_worst_axis_1e-16_ohm_m2": 7.71}, "ground_state": {"method": "r²SCAN", "program": "dft", "energy_above_hull_meV_per_atom": 2, "magnetic_order": "none"}, "notes_on_the_results": {"notes": ["The plasma frequency is 8.97 eV at 15° from a, 8.81 along b and 8.61 at 15° from the normal to the ab plane, with a root mean square of 8.79. On their own k-mesh, these sums have 0.28 states per eV and atom at the Fermi level.", "The resistivity times λ is 7.20 × 10⁻¹⁶ Ω m² at 18° from a, 7.31 along b and 7.71 at 18° from the normal to the ab plane, with a harmonic mean of 7.40."]}, "run_times": {"this_property": ["r²SCAN single point with band energies, 23 runs (10 atoms, 405 k-points): from 12 s (bands at 176 k-points) to 24 s (bands at 941 k-points) on 16 vCPUs (AMD EPYC), summing to 7.3 min.", "BoltzTraP2, band interpolation and Boltzmann transport, 3 runs (10 atoms, 6 bands): from 11 s (494 irreducible k-points) to 14 s (1,318 irreducible k-points) on 4 vCPUs (AMD EPYC), summing to 37 s.", "BoltzTraP2, band interpolation and Boltzmann transport, 2 runs (10 atoms, 6 bands): 43 s (3,774 irreducible k-points) and 4.6 min (10,352 irreducible k-points) on 32 vCPUs.", "Together these used 4.8 vCPU-hours."]}}